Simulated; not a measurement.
{"formula": "PbPo", "space_group": "Fm-3m", "property": "surface energy and band edges", "of": {"face": "(1 1 1)", "termination": "half a plane of Pb, with Po at 1.91 Å beneath it as cut"}, "method": {"name": "r²SCAN+rVV10 on a slab, with HSE06 for the band edges that are marked so", "program": "dft", "known_error": "In our tests on ten faces, ionisation energies were on average 0.4 eV off in HSE06 and 0.8 in r²SCAN, and up to 1.1 and 1.7 too low (MgO), and seven faces' affinities 0.3 and 0.4 eV off on average, and up to 0.9 and 1.2; the surface energy is untested."}, "notes": ["The cut leaves half of one plane on each side, and a face that ends in a whole plane can have very different values.", "The cut breaks 15.8 Pb–Po (3.31 Å) bonds per nm², for the two new faces together.", "The remaining notes are on the crystal's structure and ground state.", "Rough estimates, from structures that learned potentials relaxed, put some other structures of this formula higher, and DFT didn't calculate them.", "Nearly all the compounds of Po from which the hull is built are copies of like elements' compounds, so a missing competing phase is likelier than usual.", "Without spin–orbit coupling, the gap in r²SCAN+rVV10 of a compound of Pb, Bi or Po can be far wider than the real one, as it is in PbTe and Bi₂Te₃.", "With spin–orbit coupling a gap in r²SCAN+rVV10 is usually too narrow, so it needn't be nearer the real one than the gap without."], "caution": "Some of these results are doubtful; see the notes after them.", "structure": {"cell": {"a": 6.618}, "sites": [["Pb", "4a", 0, 0, 0], ["Po", "4b", 0.5, 0.5, 0.5]], "relaxed_in": "r²SCAN+rVV10", "starting_structure": "a measured one from the Crystallography Open Database", "slab": {"atoms": 24, "thickness_A": 22.9, "surface_cell": {"a": 4.68, "b": 8.1, "gamma": 90.0}}}, "values": {"surface_energy_J_per_m2": 0.43, "ionisation_energy_eV": 4.26, "electron_affinity_eV": 3.7, "ionisation_energy_hse06_eV": 4.29, "electron_affinity_hse06_eV": 3.64, "gap_at_face_eV": 0.57, "tensile_surface_stress_averaged_over_directions_N_per_m": 0.4, "outer_atoms_move_out_from_slab_middle_A": {"Pb": -0.45}}, "ground_state": {"method": "r²SCAN+rVV10", "program": "dft", "energy_above_hull_meV_per_atom": 0, "magnetic_order": "none"}, "notes_on_the_results": {"notes": ["The values leave out spin–orbit coupling, which takes the crystal's gap from 0.57 to 0.00 eV, and can move both band edges. If it inverts the bands, the real face may have states that cross the gap.", "The slab is bare and stoichiometric. A learned potential (PET-MAD) chose its cut and starting positions, from which r²SCAN+rVV10 relaxed it, with its middle held. A reconstruction may have been missed.", "Another cut of this face gives 0.55 J/m²."]}, "run_times": {"this_property": ["The learned potential PET-MAD, first guess at the structure, which DFT may not use (2 atoms): 11 s on 4 vCPUs (AMD EPYC).", "The learned potential PET-MAD, screening and relaxations of candidate slabs, 3 runs (at most 128 atoms): from 36 s (1 face) to 95 s (8 faces) on 16 vCPUs (AMD EPYC), summing to 2.9 min.", "r²SCAN+rVV10 relaxation in a fixed cell, 3 runs (cell with vacuum): from 57 s (10 atoms, 25 k-points, 4 steps) to 4.1 min (16 atoms, 15 k-points, 5 steps) on 4 vCPUs (AMD EPYC), summing to 6.9 min.", "r²SCAN+rVV10 relaxation in a fixed cell, 6 runs (cell with vacuum): from 38 s (14 atoms, 25 k-points, 3 steps) to 7.9 min (40 atoms, 12 k-points, 5 steps) on 16 vCPUs, summing to 20 min.", "r²SCAN+rVV10 relaxation in a fixed cell (28 atoms, 12 k-points, cell with vacuum, 4 steps): 21 s on one H100 GPU.", "r²SCAN+rVV10 single point, 12 runs: from 5 s (2 atoms, 450 k-points) to 75 s (16 atoms, 24 k-points, cell with vacuum) on 4 vCPUs, summing to 7.2 min.", "r²SCAN+rVV10 single point, 7 runs (cell with vacuum): from 36 s (16 atoms, 24 k-points) to 2.1 min (40 atoms, 15 k-points) on 16 vCPUs, summing to 8.0 min.", "r²SCAN+rVV10 single point with band energies, 2 runs: 2 s (2 atoms, 6×6×6 k-mesh, bands at 1 k-point) and 1.9 min (14 atoms, 36 k-points, bands at 17 k-points, cell with vacuum) on 4 vCPUs.", "r²SCAN+rVV10 single point with band energies, 4 runs (cell with vacuum): from 90 s (20 atoms, 30 k-points, bands at 22 k-points) to 3.5 min (40 atoms, 15 k-points, bands at 14 k-points) on 16 vCPUs (AMD EPYC), summing to 9.2 min.", "HSE06 single point with band energies (2 atoms, 6×6×6 k-mesh, bands at 2 k-points): 9 s on 16 vCPUs (AMD EPYC).", "HSE06 single point, 5 runs (cell with vacuum): from 1.9 min (10 atoms, 16 k-points) to 27 min (28 atoms, 6 k-points) on 16 vCPUs (AMD EPYC), summing to 46 min.", "Together these used 24 vCPU-hours and 21 s of an H100.", "These runs were for 5 cuts of its faces together."]}}